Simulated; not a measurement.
{"formula": "YSc2Al2", "space_group": "P4/mbm", "property": "Bader charges", "method": {"name": "r²SCAN, with Bader's analysis of the density", "program": "our DFT code", "known_error": "In our tests on over 100 crystals, our DFT code's and VASP's mean charges of an element differed by 0.01 e in the median, and by about 0.3 e at most, in perchlorates, where our DFT code's match a calculation with all the electrons."}, "notes": ["A Bader charge is not an oxidation state: in a salt it's usually smaller, and in an alloy it also counts how the atoms share the space.", "Our own script averages the atoms' charges, and gives any maximum of the density on a bond between two like atoms of a non-metal or metalloid to those atoms."], "caution": "Some of these results are doubtful; see the notes after them.", "structure": {"cell": {"a": 8.058, "c": 3.504}, "sites": [["Y", "2a", 0, 0, 0], ["Sc", "4h", 0.1768, 0.6768, 0.5], ["Al", "4g", 0.3816, 0.8816, 0]], "relaxed_in": "r²SCAN", "starting_structure": "a calculated one from the Alexandria database"}, "values": {"mean_charges_e": null}, "ground_state": {"method": "r²SCAN", "program": "our DFT code", "energy_above_hull_meV_per_atom": 69, "magnetic_order": "antiferromagnetic", "kind_of_order_is_decided_in_this_method": false}, "notes_on_the_results": {"notes": ["A run for this analysis departs from the ground state's: a moment differs by 0.32 μB. So one of the two isn't converged, or they are in different states. For that reason its figures, which follow, don't count as the crystal's values.", "Bader charges, in e, as each element's mean: Y +1.01, Sc +1.26 and Al −1.76.", "The atoms' regions have mean volumes, in Å³, of: Y 21.9, Sc 14.3 and Al 31.7.", "The remaining notes are on the crystal's structure and ground state.", "The magnetic order is undecided, since the lowest states are too close to rank with confidence. DFT often gives a metal weak moments that the real one lacks, so this one's may not be real."]}, "run_times": {"this_property": ["Our DFT code, r²SCAN single point with Bader charges, 2 runs (10 atoms, 400 k-points, spin-polarised): 18 to 43 s each on 16 vCPUs."]}}